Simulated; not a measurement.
{"formula": "K3InSb2", "space_group": "Ibam", "property": "orbital make-up of the electronic states", "method": {"name": "r²SCAN+rVV10, with Löwdin's projections of the states", "program": "our DFT code", "known_error": "In our tests on 61 crystals, our DFT code and VASP agreed within 0.05 eV on a centre and 1 point on a share nine times in ten, but another choice of orbitals often changes a share by 10 to 60% of itself, and typically moves a centre by 0.1 eV, or by 0.3 for an early metal's d and 0.7 for a metal's p."}, "notes": ["Our DFT code projects the states on free atoms' orbitals, made orthogonal by Löwdin's method, and our own script averages over energy, so counts and shares are approximate.", "A shell's centre is the mean energy of the middle 80% of its filled states, over all its element's atoms, and its marks are the means around their 10% and 90% points. Its count includes its share of the bonds, so a formally empty shell has one too.", "Energies are from the valence-band top, and states are counted down to −17 eV. A shell may have gaps between its marks, so its centre is a mean and needn't be a level. Weight in a distant band can pull a mark far out, and the centre too.", "The shares of the highest filled and the lowest empty state are means over any states that are degenerate with them. Those within 0.3 eV can differ, since a flatter band nearby can outweigh that state.", "The rest of the states lies in shells that aren't named, such as most elements' outer s, or in no orbital, as between the atoms. Most metals' empty p shells aren't projected on, so their neighbours' counts and shares take in part of that weight.", "These states are calculated without spin–orbit coupling, which would split In 5p and Sb 5p.", "The remaining notes are on the crystal's structure and ground state.", "Without spin–orbit coupling, a narrow gap in r²SCAN+rVV10 of a compound of Sb, Te, Hg or Tl can be too wide as well as too narrow.", "With spin–orbit coupling a gap in r²SCAN+rVV10 is usually too narrow, so it needn't be nearer the real one than the gap without."], "structure": {"cell": {"a": 8.242, "b": 15.346, "c": 7.378}, "sites": [["K", "4a", 0, 0, 0.25], ["K", "8j", 0.2035, 0.3248, 0], ["In", "4b", 0.5, 0, 0.25], ["Sb", "8j", 0.1975, 0.6017, 0]], "relaxed_in": "r²SCAN+rVV10", "starting_structure": "a calculated one, made by putting other elements into a structure from the Materials Project or the Crystallography Open Database and relaxing it with the learned potential PET-OMat"}, "values": {"filled_shells": {"K 3p": {"electrons_per_atom": 6.0, "centre_eV": -14.61, "lower_mark_eV": -14.7, "upper_mark_eV": -14.4}, "In 5s": {"electrons_per_atom": 1.1, "centre_eV": -5.21, "lower_mark_eV": -9.1, "upper_mark_eV": -3.9}, "In 5p": {"electrons_per_atom": 1.9, "centre_eV": null, "lower_mark_eV": null, "upper_mark_eV": -0.8}, "Sb 5s": {"electrons_per_atom": 1.7, "centre_eV": -8.01, "lower_mark_eV": -9.1, "upper_mark_eV": -5.0}, "Sb 5p": {"electrons_per_atom": 4.2, "centre_eV": -0.96, "lower_mark_eV": -3.3, "upper_mark_eV": -0.1}}, "shares_within_0.3_eV_of_the_valence_band_top_percent": {"Sb 5p": 92, "In 5p": 1, "the rest": 7}, "shares_within_0.3_eV_of_the_conduction_band_bottom_percent": {"Sb 5p": 30, "In 5s": 29, "In 5p": 3, "Sb 5s": 2, "the rest": 36}, "shares_of_the_highest_filled_state_percent": {"Sb 5p": 96, "the rest": 4}, "shares_of_the_lowest_empty_state_percent": {"In 5s": 28, "Sb 5p": 26, "In 5p": 4, "Sb 5s": 2, "the rest": 39}}, "ground_state": {"method": "r²SCAN+rVV10", "program": "our DFT code", "energy_above_hull_meV_per_atom": 0, "magnetic_order": "none"}, "notes_on_the_results": {"notes": ["Part of In 5p lies far down, among the s bands, which pull its lower mark down to −8.3 eV, and can pull its centre too, which comes out at −3.20 eV, so neither is given as a value.", "The highest energy at which K 3p holds most of the states is −14.29 eV, and the next band begins 4.95 eV above that."]}, "run_times": {"this_property": ["Our DFT code, r²SCAN+rVV10 single point with density of states (12 atoms, 4×4×4 k-mesh, 9×9×9 k-mesh for the density of states): 36 s on 16 vCPUs (AMD EPYC)."]}}